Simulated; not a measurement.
{"formula": "RbLuBeS3", "space_group": "Cmcm", "property": "orbital make-up of the electronic states", "method": {"name": "r²SCAN, with Löwdin's projections of the states", "program": "our DFT code", "known_error": "In our tests on 61 crystals, our DFT code and VASP agreed within 0.05 eV on a centre and 1 point on a share nine times in ten, but another choice of orbitals often changes a share by 10 to 60% of itself, and typically moves a centre by 0.1 eV, or by 0.3 for an early metal's d and 0.7 for a metal's p."}, "notes": ["Our DFT code projects the states on free atoms' orbitals, made orthogonal by Löwdin's method, and our own script averages over energy, so counts and shares are approximate.", "A shell's centre is the mean energy of the middle 80% of its filled states, over all its element's atoms, and its marks are the means around their 10% and 90% points. Its count includes its share of the bonds, so a formally empty shell has one too.", "Energies are from the valence-band top, and states are counted down to −12 eV, or −17 for Rb 4p, Lu 5d and S 3p. A shell may have gaps between its marks, so its centre is a mean and needn't be a level. Weight in a distant band can pull a mark far out, and the centre too.", "The shares of the highest filled and the lowest empty state are means over any states that are degenerate with them. Those within 0.3 eV can differ, since a flatter band nearby can outweigh that state.", "The rest of the states lies in shells that aren't named, such as most elements' outer s, or in no orbital, as between the atoms. Most metals' empty p shells aren't projected on, so their neighbours' counts and shares take in part of that weight.", "The d shell of Lu is wide enough to take in part of the neighbours' states, so its weight in the filled states can be too high.", "r²SCAN puts Lu's filled 4f levels too high, so their centre is too shallow.", "These states are calculated without spin–orbit coupling, which would split Lu 4f and Rb 4p.", "The remaining notes are on the crystal's structure and ground state.", "The gap in r²SCAN is typically 20 to 30% too narrow, by our tests."], "structure": {"cell": {"a": 3.814, "b": 14.69, "c": 10.199}, "sites": [["Rb", "4c", 0, 0.2611, 0.25], ["Lu", "4a", 0, 0, 0], ["Be", "4c", 0, 0.5403, 0.25], ["S", "4c", 0, 0.9509, 0.25], ["S", "8f", 0, 0.3855, 0.5759]], "relaxed_in": "r²SCAN", "starting_structure": "a calculated one from the Open Quantum Materials Database"}, "values": {"filled_shells": {"Rb 4p": {"electrons_per_atom": 6.0, "centre_eV": -10.22, "lower_mark_eV": -10.5, "upper_mark_eV": -10.1}, "Lu 5d": {"electrons_per_atom": 1.9, "centre_eV": null, "lower_mark_eV": null, "upper_mark_eV": -1.2}, "Lu 4f": {"electrons_per_atom": 14.0, "centre_eV": -3.57, "lower_mark_eV": -3.7, "upper_mark_eV": -3.5}, "S 3p": {"electrons_per_atom": 4.8, "centre_eV": -1.97, "lower_mark_eV": -3.8, "upper_mark_eV": -0.6}}, "shares_within_0.3_eV_of_the_valence_band_top_percent": {"S 3p": 95, "Lu 4f": 2, "Lu 5d": 1, "the rest": 2}, "shares_within_0.3_eV_of_the_conduction_band_bottom_percent": {"Lu 5d": 60, "S 3p": 10, "the rest": 29}, "shares_of_the_highest_filled_state_percent": {"S 3p": 97, "Lu 4f": 2, "the rest": 1}, "shares_of_the_lowest_empty_state_percent": {"Lu 5d": 60, "S 3p": 8, "the rest": 32}}, "ground_state": {"method": "r²SCAN", "program": "our DFT code", "energy_above_hull_meV_per_atom": 19, "magnetic_order": "none"}, "notes_on_the_results": {"notes": ["Part of Lu 5d lies far down, among the s bands, which pull its lower mark down to −11.8 eV, and can pull its centre too, which comes out at −3.82 eV, so neither is given as a value.", "The highest energy at which Rb 4p holds most of the states is −10.01 eV, and the next band begins 5.15 eV above that."]}, "run_times": {"this_property": ["Our DFT code, r²SCAN single point with density of states (12 atoms, 147 k-points, 1,350-point k-mesh for the density of states): 51 s on 16 vCPUs (Intel Xeon)."]}}